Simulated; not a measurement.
{"property": "how strain changes a point defect's energies", "host": "zinc-blende ZnTe", "formula": "ZnTe", "defect": "Cl on a site of Te paired with a vacancy of Zn", "symbol": "Cl_Te–v_Zn", "method": "Plane-wave PAW DFT, in a supercell of 256 sites with one k-point away from Γ, Gaussian smearing of 0.01 eV and no symmetry, at 0 K and without vibrations, dispersion or spin–orbit coupling. Each charge starts from its own lowest site, structure and spin, which a search of many sites, rebonded shapes and random moves had found in r²SCAN and HSE06, without strain and with an older build. Other low shapes or spins were tried again here, and any that came lower was taken. HSE06 relaxed the atoms to 0.005 eV/Å without strain, and to 0.01 at each strain of the series. DD-r²SCAN and r²SCAN each moved the atoms again, without strain. Each method has its own lattice and elastic constants, and its cutoff's middle is 390 eV in HSE06, 450 eV in DD-r²SCAN and 450 eV in r²SCAN. DD-r²SCAN is a dielectric-dependent global hybrid on r²SCAN, whose 12.7% of exact exchange is the inverse of r²SCAN's optical permittivity. G₀W₀ gives only the slope of the host's gap, on r²SCAN's orbitals and lattice and among 6×6×6 k-points. Each relaxed cell was searched for lower electronic states, with an open shell's net spin held. A strained one starts from the unstrained structure and magnetic order, so another form may come lower under strain. Dipoles come from the stress less the perfect supercell's, averaged over the defect's own symmetry. Charged formation energies have Kumagai and Oba's correction, with r²SCAN's static permittivity and its slope in the strain. Their dipoles take the band edge's own slope, in place of the program's estimated offset.", "known_error": "Against measurements, and as a share of their mean size, HSE06 missed the volumes of 12 dopants in Si, Ge, GaAs and diamond by 20% on average, the pressure shifts of 16 levels in Si, Ge, GaAs and InP by 19%, and the traceless dipoles of 6 defects in Si and diamond by 26%, with every clear sign right. Most of those levels' shifts are largely the band's own. No other host was checked, and so no oxide or nitride.", "definitions": "Strain and stress are positive in tension. The conventional cell's a lies along x and its b in the plane of x and y, and tensors are listed as xx, yy, zz, yz, xz and xy. The elastic dipole is minus the formation energy's slope in the strain, with the atoms' chemical potentials fixed. The relaxation volume is that energy's slope in the pressure, where 1 Å³ is 6.24 meV/GPa. It's the crystal's change of volume at a fixed number of sites. An atom's listed neighbours are only its nearest, and may leave out bonds that are over about a tenth longer. So these volumes and the series leave out the new site that a vacancy's atom may take elsewhere, which its formation volume and enthalpy would include. A charged defect's values depend on where its electrons go, and have the Fermi level tied to the valence band's top unless they name the conduction band. Where a strain splits either edge, dipoles and slopes take its mean, while the series takes the highest valence state and the lowest conduction one. Under biaxial strain the crystal is a film on the named plane with a free face, and under uniaxial stress a bar along the named direction with free sides, both by linear elasticity. Slopes are for the printed orientation under each equivalent plane or direction. The series takes at each sign the one that lowers the energy most, as if the defect could turn. Each charge is oriented and turned by itself, so the difference of two charges' printed slopes needn't be a level's.", "notes": ["At the charge +1: Another spin lay close in the search, so the spin is uncertain.", "At a volume change of +1.5% in HSE06, the charge +1 may have changed its form, as an atom moved 0.31 Å.", "At a biaxial strain of +2% in HSE06, the charge +1 may have changed its form, as an atom moved 0.39 Å."], "host_crystal": {"space_group": "F-43m", "a_b_c_Å": {"HSE06": [6.146, 6.146, 6.146], "DD-r²SCAN": [6.111, 6.111, 6.111], "r²SCAN": [6.114, 6.114, 6.114]}, "volume_per_atom_Å3": {"HSE06": 29.02, "DD-r²SCAN": 28.53, "r²SCAN": 28.57}, "bulk_modulus_GPa": {"HSE06": 48, "DD-r²SCAN": 51, "r²SCAN": 50}, "elastic_constants_in_HSE06_GPa": {"C11": 69, "C12": 37, "C44": 32}, "band_gap_eV": {"HSE06": 2.16, "DD-r²SCAN": 2.5, "r²SCAN": 1.8}, "gap_under_pressure_meV_per_GPa": {"HSE06": 109.3, "DD-r²SCAN": 105.4, "r²SCAN": 101.0, "G₀W₀": 112.7}, "dipole_to_add_per_unit_charge_for_the_conduction_band_in_HSE06_eV": [5.2, 5.2, 5.2, 0.0, 0.0, 0.0]}, "states": [{"charge": 1, "net_spin_μB": 0, "structure_in_HSE06": {"point_group_within_0.04_Å": "m", "in_words": "One Cl has 3 Zn at 2.52 to 2.64 Å, and lies 0.41 Å from a site of Te, which in the perfect crystal has 4 neighbours at a mean 2.66 Å. A site of Zn, which in the perfect crystal has 4 neighbours at a mean 2.66 Å, is empty, with 2 Te at 2.13 Å, 1 Te at 2.51 Å and 1 Cl at 3.07 Å from its middle. The host's other largest moves are Te by 0.77 Å, Te by 0.77 Å, Zn by 0.53 Å and Zn by 0.53 Å.", "nearest_atoms_Å": ["Cl 0.88 0.90 -0.88", "Te -1.86 -2.50 -0.12", "Te 0.12 -2.51 1.86", "Te -2.32 0.56 2.32", "Zn -0.82 2.26 -2.17", "Zn 2.17 2.26 0.82", "Zn 2.25 -0.88 -2.25", "Zn -4.25 -0.54 -2.45", "Zn 2.45 -0.54 4.25"]}, "Bader_charges_and_volumes_in_HSE06": "Cl -0.68 e and 33.4 Å³; the perfect host's Te -0.64 e and 41.0 Å³; the perfect host's Zn +0.64 e and 17.0 Å³", "elastic_dipole_eV": {"HSE06": [-1.3, 2.9, -1.3, -0.4, -3.3, 0.4], "DD-r²SCAN": [-2.1, 2.3, -2.1, -0.3, -3.8, 0.3], "r²SCAN": [-2.3, 2.0, -2.3, -0.3, -3.9, 0.3]}, "relaxation_volume_Å3": {"HSE06": 0.3, "DD-r²SCAN": -1.9, "r²SCAN": -2.9}, "relaxation_volume_with_the_Fermi_level_at_the_conduction_band_Å3": {"HSE06": 17.9, "DD-r²SCAN": 15.0, "r²SCAN": 13.3}, "slopes_of_the_formation_energy": {"meV_per_%_of_biaxial_strain": {"(0 0 1), (1 0 0)": {"HSE06": -30, "DD-r²SCAN": -25, "r²SCAN": -22}, "(0 1 0)": {"HSE06": 57, "DD-r²SCAN": 67, "r²SCAN": 68}}, "meV_per_%_of_strain_under_uniaxial_stress": {"[1 1 0], [0 1 -1]": {"HSE06": -19, "DD-r²SCAN": -16, "r²SCAN": -14}, "[1 -1 0], [0 1 1]": {"HSE06": -10, "DD-r²SCAN": -9, "r²SCAN": -8}, "[1 0 -1]": {"HSE06": -6, "DD-r²SCAN": -5, "r²SCAN": -5}, "[1 0 1]": {"HSE06": 62, "DD-r²SCAN": 71, "r²SCAN": 73}}}}, {"charge": 0, "net_spin_μB": 1, "structure_in_HSE06": {"point_group_within_0.04_Å": "m", "in_words": "One Cl has 3 Zn at 2.56 Å, and lies 0.42 Å from a site of Te, which in the perfect crystal has 4 neighbours at a mean 2.66 Å. A site of Zn, which in the perfect crystal has 4 neighbours at a mean 2.66 Å, is empty, with 2 Te at 2.44 Å, 1 Te at 2.64 Å and 1 Cl at 3.08 Å from its middle. The largest moments, in μB, are 0.45 on Te.", "nearest_atoms_Å": ["Cl 0.89 0.89 -0.89", "Te -2.26 -2.35 -0.50", "Te -2.27 0.50 2.35", "Zn 2.20 -0.85 -2.24", "Zn -0.85 2.22 -2.22", "Zn 2.20 2.24 0.85", "Te 0.59 -2.44 2.44"]}, "Bader_charges_and_volumes_in_HSE06": "Cl -0.68 e and 33.9 Å³", "elastic_dipole_eV": {"HSE06": [-6.1, -4.4, -4.4, -0.3, -2.7, 2.7], "DD-r²SCAN": [-6.8, -5.0, -5.0, -0.2, -2.7, 2.7], "r²SCAN": [-7.1, -5.4, -5.4, -0.1, -2.7, 2.7]}, "relaxation_volume_Å3": {"HSE06": -16.8, "DD-r²SCAN": -17.7, "r²SCAN": -19.2}, "slopes_of_the_formation_energy": {"meV_per_%_of_biaxial_strain": {"(0 0 1), (0 1 0)": {"HSE06": 58, "DD-r²SCAN": 64, "r²SCAN": 66}, "(1 0 0)": {"HSE06": 23, "DD-r²SCAN": 26, "r²SCAN": 31}}, "meV_per_%_of_strain_under_uniaxial_stress": {"[1 1 0], [1 0 -1]": {"HSE06": 1, "DD-r²SCAN": 4, "r²SCAN": 6}, "[1 -1 0], [1 0 1]": {"HSE06": 56, "DD-r²SCAN": 59, "r²SCAN": 60}, "[0 1 1]": {"HSE06": 14, "DD-r²SCAN": 15, "r²SCAN": 17}, "[0 1 -1]": {"HSE06": 8, "DD-r²SCAN": 11, "r²SCAN": 14}}}}, {"charge": -1, "net_spin_μB": 0, "structure_in_HSE06": {"point_group_within_0.04_Å": "3m", "in_words": "One Cl has 3 Zn at 2.55 to 2.57 Å, and lies 0.42 Å from a site of Te, which in the perfect crystal has 4 neighbours at a mean 2.66 Å. A site of Zn, which in the perfect crystal has 4 neighbours at a mean 2.66 Å, is empty, with 3 Te at 2.47 Å and 1 Cl at 3.09 Å from its middle.", "nearest_atoms_Å": ["Cl 0.89 -0.89 0.89", "Te 0.53 2.32 -2.32", "Te -2.32 -0.53 -2.32", "Te -2.32 2.32 0.53", "Zn 2.20 -2.20 -0.86", "Zn -0.87 -2.21 2.21", "Zn 2.21 0.87 2.21"]}, "Bader_charges_and_volumes_in_HSE06": "Cl -0.68 e and 33.6 Å³", "elastic_dipole_eV": {"HSE06": [-5.7, -5.7, -5.7, -0.8, 0.8, -0.8], "DD-r²SCAN": [-6.3, -6.3, -6.3, -0.8, 0.8, -0.8], "r²SCAN": [-6.3, -6.3, -6.3, -0.8, 0.8, -0.8]}, "relaxation_volume_Å3": {"HSE06": -19.4, "DD-r²SCAN": -19.9, "r²SCAN": -20.3}, "relaxation_volume_with_the_Fermi_level_at_the_conduction_band_Å3": {"HSE06": -36.9, "DD-r²SCAN": -36.8, "r²SCAN": -36.5}, "slopes_of_the_formation_energy": {"meV_per_%_of_biaxial_strain": {"(0 0 1), (0 1 0), (1 0 0)": {"HSE06": 53, "DD-r²SCAN": 58, "r²SCAN": 58}}, "meV_per_%_of_strain_under_uniaxial_stress": {"[1 1 0], [1 0 -1], [0 1 1]": {"HSE06": 35, "DD-r²SCAN": 36, "r²SCAN": 36}, "[1 -1 0], [0 1 -1], [1 0 1]": {"HSE06": 18, "DD-r²SCAN": 21, "r²SCAN": 21}}}}], "levels": [{"transition": "(+1/0)", "notes": ["In r²SCAN it lies outside the gap."], "above_the_valence_band_eV": {"HSE06": 0.17, "DD-r²SCAN": 0.03, "r²SCAN": -0.43}, "growth_of_its_distance_from_the_valence_band_meV_per_GPa": {"HSE06": -107, "DD-r²SCAN": -99, "r²SCAN": -102}, "growth_of_its_distance_from_the_conduction_band_meV_per_GPa": {"HSE06": 216, "DD-r²SCAN": 204, "r²SCAN": 203}}, {"transition": "(0/-1)", "above_the_valence_band_eV": {"HSE06": 0.19, "DD-r²SCAN": 0.27, "r²SCAN": 0.08}, "growth_of_its_distance_from_the_valence_band_meV_per_GPa": {"HSE06": -16, "DD-r²SCAN": -14, "r²SCAN": -7}, "growth_of_its_distance_from_the_conduction_band_meV_per_GPa": {"HSE06": 125, "DD-r²SCAN": 119, "r²SCAN": 108}}], "agreement_of_the_methods": "Each of the defect's volumes and slopes has 3 methods. Of the 22 that aren't close to zero, they differ on the sign of 1 (the volume of the charge +1), and their range is a median 15% of the largest size. They agree on the order of the charges' volumes.", "series_in_HSE06": {"hydrostatic_pressure": {"volume_change_%": [-1.5, 0.0, 1.5], "pressure_GPa": [0.74, 0.0, -0.69], "band_gap_eV": [2.234, 2.156, 2.078], "charge_+1": {"change_in_formation_energy_meV": [-6, 0, -17], "the_same_at_the_conduction_band_meV": [72, 0, -94], "mean_distance_from_Cl_to_its_3_nearest_Zn_Å": [2.542, 2.563, 2.672], "mean_distance_from_an_empty_site_of_Zn_to_its_neighbours_Å": [2.422, 2.459, 2.489]}, "charge_0": {"change_in_formation_energy_meV": [-85, 0, 64], "mean_distance_from_Cl_to_its_3_nearest_Zn_Å": [2.542, 2.561, 2.581], "mean_distance_from_an_empty_site_of_Zn_to_its_neighbours_Å": [2.595, 2.651, 2.712]}, "charge_-1": {"change_in_formation_energy_meV": [-96, 0, 79], "mean_distance_from_Cl_to_its_3_nearest_Zn_Å": [2.541, 2.56, 2.579], "mean_distance_from_an_empty_site_of_Zn_to_its_neighbours_Å": [2.579, 2.623, 2.668]}, "(+1/0)_above_the_valence_band_eV": [0.087, 0.166, 0.247], "(0/-1)_above_the_valence_band_eV": [0.184, 0.195, 0.209], "notes": ["At +1.5%, the two levels of the charge 0 are in reverse order, so it isn't stable at any Fermi level there."]}, "biaxial_strain_on_(0 0 1)_unless_another_is_named": {"strain_%": [-2.0, -1.0, 0.0, 1.0, 2.0], "stress_GPa": [-1.41, -0.68, 0.0, 0.64, 1.24], "volume_change_per_unit_strain": 0.93, "band_gap_eV": [2.187, 2.174, 2.156, 2.055, 1.957], "rise_of_the_valence_top_beyond_its_mean_slope_meV": [60, 29, 0, 51, 98], "what_spin–orbit_coupling_would_add_to_that_rise_meV": [3, 2, 0, -24, -44], "charge_+1": {"plane": ["(0 1 0)", "(0 1 0)", null, "(0 0 1)", "(0 0 1)"], "change_in_formation_energy_meV": [-102, -40, 0, 6, -22], "the_same_at_the_conduction_band_meV": [-70, -21, 0, -94, -220], "mean_distance_from_Cl_to_its_3_nearest_Zn_Å": [2.559, 2.559, 2.563, 2.66, 2.714], "mean_distance_from_an_empty_site_of_Zn_to_its_neighbours_Å": [2.441, 2.45, 2.459, 2.483, 2.513]}, "charge_0": {"plane": ["(0 0 1)", "(0 0 1)", null, "(1 0 0)", "(1 0 0)"], "change_in_formation_energy_meV": [-206, -87, 0, 15, 17], "mean_distance_from_Cl_to_its_3_nearest_Zn_Å": [2.542, 2.55, 2.561, 2.572, 2.589], "mean_distance_from_an_empty_site_of_Zn_to_its_neighbours_Å": [2.568, 2.598, 2.651, 2.681, 2.712]}, "charge_-1": {"change_in_formation_energy_meV": [-200, -90, 0, -5, -21], "mean_distance_from_Cl_to_its_3_nearest_Zn_Å": [2.539, 2.549, 2.56, 2.572, 2.592], "mean_distance_from_an_empty_site_of_Zn_to_its_neighbours_Å": [2.571, 2.597, 2.623, 2.651, 2.68]}, "(+1/0)_above_the_valence_band_eV": [0.062, 0.118, 0.166, 0.175, 0.205], "(0/-1)_above_the_valence_band_eV": [0.201, 0.192, 0.195, 0.174, 0.157], "notes": ["At +1% and +2%, the two levels of the charge 0 are in reverse order, so it isn't stable at any Fermi level there."]}, "uniaxial_stress_along_[1 1 0]_unless_another_is_named": {"strain_%": [-1.0, 0.0, 1.0], "stress_GPa": [-0.66, 0.0, 0.64], "volume_change_per_unit_strain": 0.46, "band_gap_eV": [2.129, 2.156, 2.106], "rise_of_the_valence_top_beyond_its_mean_slope_meV": [48, 0, 25], "what_spin–orbit_coupling_would_add_to_that_rise_meV": [-22, 0, -2], "charge_+1": {"direction": ["[1 0 1]", null, "[1 1 0]"], "change_in_formation_energy_meV": [-21, 0, 0], "the_same_at_the_conduction_band_meV": [-48, 0, -49], "mean_distance_from_Cl_to_its_3_nearest_Zn_Å": [2.561, 2.563, 2.566], "mean_distance_from_an_empty_site_of_Zn_to_its_neighbours_Å": [2.464, 2.459, 2.477]}, "charge_0": {"direction": ["[1 -1 0]", null, "[1 1 0]"], "change_in_formation_energy_meV": [-80, 0, -1], "mean_distance_from_Cl_to_its_3_nearest_Zn_Å": [2.553, 2.561, 2.563], "mean_distance_from_an_empty_site_of_Zn_to_its_neighbours_Å": [2.615, 2.651, 2.667]}, "charge_-1": {"direction": ["[1 1 0]", null, "[1 -1 0]"], "change_in_formation_energy_meV": [-87, 0, -10], "mean_distance_from_Cl_to_its_3_nearest_Zn_Å": [2.551, 2.56, 2.562], "mean_distance_from_an_empty_site_of_Zn_to_its_neighbours_Å": [2.612, 2.623, 2.639]}, "(+1/0)_above_the_valence_band_eV": [0.107, 0.166, 0.164], "(0/-1)_above_the_valence_band_eV": [0.188, 0.195, 0.186]}}, "run_times": ["r²SCAN relaxation and search for lower states of the perfect supercell, in the DFT code (256 atoms): 494 s on 32 vCPUs (AMD EPYC).", "r²SCAN relaxation, in the DFT code, 5 runs (255 atoms): 321 to 907 s each on 32 vCPUs (AMD EPYC 9755).", "HSE06 relaxation and search for lower states of the perfect supercell, in the DFT code (256 atoms): 110 s on one H100.", "HSE06 relaxation, in the DFT code, 3 runs (255 atoms): 31 to 54 s each on one H100.", "HSE06 relaxation and search for lower states, in the DFT code, 3 runs (255 atoms): 121 to 154 s each on one H100.", "HSE06 relaxations and searches for lower states under strain of the perfect supercell, in the DFT code, 7 runs (256 atoms): 214 to 430 s each on one H100.", "HSE06 relaxations and searches for lower states under strain, in the DFT code, 3 runs (255 atoms): 925 to 1,029 s each on one H100.", "DD-r²SCAN relaxation and search for lower states of the perfect supercell, in the DFT code (256 atoms): 155 s on one H100.", "DD-r²SCAN relaxation and search for lower states, in the DFT code, 3 runs (255 atoms): 159 to 196 s each on one H100.", "r²SCAN relaxation and search for lower states, in the DFT code, 3 runs (255 atoms): 703 to 1,245 s each on 32 vCPUs (AMD EPYC 9755, Intel Xeon 6975P-C)."]}